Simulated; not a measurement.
{"material": "Ru(0001) on AlF₃(01−12) (rhombohedral trifluoride structure)", "family": "metal films on oxides and halides", "design": {"metal": "Ru(0001)", "substrate": "AlF3(01-12)"}, "interface": "Ru(0001) on AlF₃(01−12) (rhombohedral trifluoride structure)", "metal_structure": "hcp", "model": "A clean film on a clean face, at 0 K. It is strained to a common cell with at least six of its atoms to a layer, and never to a smaller one or a multiple of that, even where the two lattices match, so it usually meets the face at many different sites. The work of adhesion is the work to part them, or twice the metal's surface energy if that is less. The contact angle follows from it by the Young–Dupré equation.", "method": "r²SCAN+rVV10 with PAW at 450 eV, in the DFT code. The learned potential PET-MAD searched for the face's reconstruction and the film's placing, and DFT relaxed the lowest that it found, with the ceramic's lower half held and the film's outer layers rigid. There is no dipole correction. Each material's crystal and surface energy, and an insulator's band edges, were calculated once beforehand, and aren't among this design's timed runs.", "check_against_measurements": {"summary": "The work of adhesion was compared with published wetting, mostly read at second hand (Harding 1970, Ogino 1973, Li 1992, Gladkikh 2015, and others). Nearly all is of liquid drops, whose works were divided by 0.78, the median ratio of the liquids' measured tensions to the calculated surface energies. On 46 pairs, changes were 0.73 J/m² off, against 0.84 for predicting none, but changes of substrate alone were no better than predicting none, and Fe, Co and Ni on silica came out about 1 J/m² too low. So the least change is supported only for a change of metal. A single contact angle, fitted to all pairs, does better, at 0.60. Pairs that reacted in the laboratory were left out, though some are allowed here, such as Ti on MgO. The angle was not scored, and the height and the barrier are unchecked. Three pairs that were found later, on Y₂O₃ and BaTiO₃, were missed by 0.4 to 0.6 J/m², and leave those figures nearly as they are. Only 16 of the listed crystals were compared, so the rest are unchecked, as are films of Sb, Bi and compounds.", "properties": {"work of adhesion": {"bar": "missed, with an error in a change of 0.73 J/m² where at most 0.45 was allowed, and 73% of signs right where 80% were needed", "least_change_taken_as_resolved": "0.8 J/m²"}}, "failed": {"a work of adhesion's change between two substrates": "an error in a change of 0.68 J/m², against a bar of 0.45 and 0.60 for predicting no change"}}, "known_limit": "The work to part is the strained film's, while the metal's surface energy is the unstrained one. The contact angle, the cap on the work of adhesion and any interface energy therefore mix the two, and may be biased where the strain changes the film's area by over 5%, as it does in this cell. The size of that bias wasn't calculated.", "warnings": ["This face is polar, so half of its outermost plane was moved to the slab's other side. A real one may be compensated otherwise."], "work_of_adhesion_J_per_m2": 0.58, "work_to_part_J_per_m2": 0.58, "work_to_part_before_sides_relax_J_per_m2": 0.68, "work_to_part_by_PET_MAD_J_per_m2": 0.18, "given_back_as_sides_relax_J_per_m2": {"film": 0.01, "ceramic": 0.09}, "contact_angle_degrees": 145, "metal_surface_energy_J_per_m2": 3.24, "ceramic_surface_energy_mean_of_both_faces_J_per_m2": 1.2, "first_layer_above_highest_ceramic_atom_angstrom": 2.09, "first_layer_to_nearest_ceramic_atom": {"Ru–F": {"least_angstrom": 2.14, "mean_angstrom": 2.99, "film_atoms": 14, "film_atoms_near_the_least": 4, "near_means_within_angstrom": 0.35}, "Ru–Al": {"least_angstrom": 3.78, "mean_angstrom": 4.03, "film_atoms": 14, "film_atoms_near_the_least": 9, "near_means_within_angstrom": 0.35}}, "in_the_top_angstrom_of_a_cell_of_the_bare_face": "1 F", "area_angstrom2": 96.1, "film_principal_strains": [0.0604, 0.0284], "angle_as_laid_between_film_shortest_in_plane_bond_and_face_shortest_repeat_degrees": 30.8, "k_mesh": [5, 2, 1], "electron_barrier_with_HSE06_edges_eV": 2.36, "ceramic_HSE06_gap_on_its_mesh_eV": 10.71, "barrier_range_over_the_middle_atoms_eV": 1.21, "barrier_definition": "The bulk's HSE06 conduction edge, lined up on the electrostatic potential at the slab's middle atoms, less the slab's r²SCAN+rVV10 Fermi level. The range is the span of those atoms' line-ups. That span is between single sites of a thin, relaxed slab, and isn't the mean's error. In 173 test designs the innermost atoms alone moved the mean by at most about 0.25 eV.", "bulk_HSE06_and_r2SCAN_edges_seconds_on_16_CPUs": 45, "crystals": ["AlF₃ is indexed in R-3c, with a = 4.802 Å, c = 12.491 Å, as DFT relaxed it. It started from the Crystallography Open Database's entry 1000467, which PET-MAD relaxed first."], "structure_relaxed_by_PET_MAD": {"cell_angstrom": [[4.802, 0.0, 0.0], [0.0, 20.009, 0.0], [0.0, 0.0, 29.891]], "elements": ["F", "F", "F", "F", "F", "F", "F", "F", "F", "F", "F", "F", "Al", "Al", "Al", "Al", "Al", "Al", "Al", "Al", "F", "F", "F", "F", "F", "F", "F", "F", "F", "F", "F", "F", "F", "F", "F", "F", "F", "F", "F", "F", "F", "F", "F", "F", "Al", "Al", "Al", "Al", "Al", "Al", "Al", "Al", "F", "F", "F", "F", "F", "F", "F", "F", "F", "F", "F", "F", "F", "F", "F", "F", "F", "F", "F", "F", "F", "F", "F", "F", "Al", "Al", "Al", "Al", "Al", "Al", "Al", "Al", "F", "F", "F", "F", "F", "F", "F", "F", "F", "F", "F", "F", "Ru", "Ru", "Ru", "Ru", "Ru", "Ru", "Ru", "Ru", "Ru", "Ru", "Ru", "Ru", "Ru", "Ru", "Ru", "Ru", "Ru", "Ru", "Ru", "Ru", "Ru", "Ru", "Ru", "Ru", "Ru", "Ru", "Ru", "Ru", "Ru", "Ru", "Ru", "Ru", "Ru", "Ru", "Ru", "Ru", "Ru", "Ru", "Ru", "Ru", "Ru", "Ru", "Ru", "Ru", "Ru", "Ru", "Ru", "Ru", "Ru", "Ru", "Ru", "Ru", "Ru", "Ru", "Ru", "Ru"], "positions_angstrom": [[2.884, 2.199, 5.5], [2.884, 7.201, 5.5], [2.884, 12.204, 5.5], [2.884, 17.206, 5.5], [1.29, 0.629, 6.813], [1.29, 5.631, 6.813], [1.29, 10.633, 6.813], [1.29, 15.635, 6.813], [0.893, 3.173, 6.856], [0.893, 8.175, 6.856], [0.893, 13.177, 6.856], [0.893, 18.179, 6.856], [0.002, 4.584, 7.382], [0.002, 9.586, 7.382], [0.002, 14.588, 7.382], [0.002, 19.59, 7.382], [2.368, 2.1, 7.082], [2.368, 7.102, 7.082], [2.368, 12.104, 7.082], [2.368, 17.106, 7.082], [3.357, 3.596, 7.564], [3.357, 8.598, 7.564], [3.357, 13.6, 7.564], [3.357, 18.602, 7.564], [3.769, 0.99, 7.54], [3.769, 5.992, 7.54], [3.769, 10.994, 7.54], [3.769, 15.996, 7.54], [1.941, 2.004, 8.924], [1.941, 7.006, 8.924], [1.941, 12.009, 8.924], [1.941, 17.011, 8.924], [0.547, 4.514, 9.027], [0.547, 9.516, 9.027], [0.547, 14.518, 9.027], [0.547, 19.52, 9.027], [3.844, 2.928, 10.357], [3.844, 7.931, 10.357], [3.844, 12.933, 10.357], [3.844, 17.935, 10.357], [3.358, 0.427, 10.357], [3.358, 5.43, 10.357], [3.358, 10.432, 10.357], [3.358, 15.434, 10.357], [2.401, 1.911, 10.707], [2.401, 6.913, 10.707], [2.401, 11.916, 10.707], [2.401, 16.918, 10.707], [0.0, 4.412, 10.707], [0.0, 9.414, 10.707], [0.0, 14.417, 10.707], [0.0, 19.419, 10.707], [1.438, 3.377, 11.116], [1.435, 8.379, 11.116], [1.438, 13.381, 11.117], [1.442, 18.384, 11.116], [0.969, 0.886, 11.116], [0.97, 5.888, 11.116], [0.971, 10.891, 11.121], [0.971, 15.894, 11.118], [4.328, 4.306, 12.526], [4.32, 9.296, 12.523], [4.329, 14.332, 12.518], [4.333, 19.319, 12.52], [2.947, 1.795, 12.441], [2.946, 6.839, 12.441], [3.001, 11.822, 12.392], [2.978, 16.78, 12.412], [1.414, 0.274, 13.994], [1.407, 5.322, 13.906], [1.415, 10.288, 13.841], [1.404, 15.264, 14.014], [0.987, 2.704, 13.944], [0.967, 7.732, 14.023], [0.913, 12.671, 13.817], [0.961, 17.67, 13.835], [4.788, 4.222, 14.289], [4.769, 9.263, 14.295], [4.748, 14.173, 14.291], [4.78, 19.172, 14.284], [2.446, 1.705, 14.104], [2.435, 6.75, 14.096], [2.397, 11.734, 14.0], [2.428, 16.697, 14.044], [3.342, 3.134, 14.636], [3.332, 8.172, 14.654], [3.232, 13.172, 14.563], [3.291, 18.131, 14.585], [3.759, 0.652, 14.662], [3.732, 5.694, 14.652], [3.713, 10.732, 14.601], [3.749, 15.678, 14.648], [0.532, 4.173, 15.913], [0.498, 9.35, 15.924], [0.439, 13.902, 15.907], [0.501, 18.947, 15.901], [2.968, 14.374, 18.178], [5.374, 12.959, 18.116], [2.978, 17.149, 18.16], [5.398, 15.802, 18.178], [2.973, 20.143, 18.149], [5.374, 18.654, 18.111], [2.979, 22.868, 18.158], [5.416, 21.505, 18.157], [2.983, 25.844, 18.155], [5.38, 24.347, 18.116], [2.975, 28.588, 18.158], [5.415, 27.195, 18.166], [2.986, 31.518, 18.143], [5.375, 30.04, 18.108], [3.769, 15.783, 20.178], [6.173, 14.332, 20.165], [3.784, 18.641, 20.139], [6.168, 17.242, 20.144], [3.772, 21.498, 20.168], [6.175, 20.048, 20.145], [3.789, 24.355, 20.144], [6.175, 22.947, 20.148], [3.774, 27.211, 20.171], [6.174, 25.758, 20.144], [3.785, 30.075, 20.14], [6.177, 28.66, 20.153], [3.784, 12.91, 20.152], [6.159, 31.5, 20.114], [2.987, 14.351, 22.263], [5.388, 12.922, 22.263], [2.987, 17.21, 22.263], [5.388, 15.781, 22.263], [2.987, 20.068, 22.263], [5.388, 18.639, 22.263], [2.987, 22.927, 22.263], [5.388, 21.497, 22.263], [2.987, 25.785, 22.263], [5.388, 24.356, 22.263], [2.987, 28.643, 22.263], [5.388, 27.214, 22.263], [2.987, 31.502, 22.263], [5.388, 30.073, 22.263], [3.787, 15.781, 24.391], [6.188, 14.351, 24.391], [3.787, 18.639, 24.391], [6.188, 17.21, 24.391], [3.787, 21.497, 24.391], [6.188, 20.068, 24.391], [3.787, 24.356, 24.391], [6.188, 22.927, 24.391], [3.787, 27.214, 24.391], [6.188, 25.785, 24.391], [3.787, 30.073, 24.391], [6.188, 28.643, 24.391], [3.787, 12.922, 24.391], [6.188, 31.502, 24.391]]}, "structure_relaxed_by_DFT": {"cell_angstrom": [[4.802, 0.0, 0.0], [0.0, 20.009, 0.0], [0.0, 0.0, 29.891]], "elements": ["F", "F", "F", "F", "F", "F", "F", "F", "F", "F", "F", "F", "Al", "Al", "Al", "Al", "Al", "Al", "Al", "Al", "F", "F", "F", "F", "F", "F", "F", "F", "F", "F", "F", "F", "F", "F", "F", "F", "F", "F", "F", "F", "F", "F", "F", "F", "Al", "Al", "Al", "Al", "Al", "Al", "Al", "Al", "F", "F", "F", "F", "F", "F", "F", "F", "F", "F", "F", "F", "F", "F", "F", "F", "F", "F", "F", "F", "F", "F", "F", "F", "Al", "Al", "Al", "Al", "Al", "Al", "Al", "Al", "F", "F", "F", "F", "F", "F", "F", "F", "F", "F", "F", "F", "Ru", "Ru", "Ru", "Ru", "Ru", "Ru", "Ru", "Ru", "Ru", "Ru", "Ru", "Ru", "Ru", "Ru", "Ru", "Ru", "Ru", "Ru", "Ru", "Ru", "Ru", "Ru", "Ru", "Ru", "Ru", "Ru", "Ru", "Ru", "Ru", "Ru", "Ru", "Ru", "Ru", "Ru", "Ru", "Ru", "Ru", "Ru", "Ru", "Ru", "Ru", "Ru", "Ru", "Ru", "Ru", "Ru", "Ru", "Ru", "Ru", "Ru", "Ru", "Ru", "Ru", "Ru", "Ru", "Ru"], "positions_angstrom": [[2.884, 2.199, 5.5], [2.884, 7.201, 5.5], [2.884, 12.204, 5.5], [2.884, 17.206, 5.5], [1.29, 0.629, 6.813], [1.29, 5.631, 6.813], [1.29, 10.633, 6.813], [1.29, 15.635, 6.813], [0.893, 3.173, 6.856], [0.893, 8.175, 6.856], [0.893, 13.177, 6.856], [0.893, 18.179, 6.856], [0.002, 4.584, 7.382], [0.002, 9.586, 7.382], [0.002, 14.588, 7.382], [0.002, 19.59, 7.382], [2.368, 2.1, 7.082], [2.368, 7.102, 7.082], [2.368, 12.104, 7.082], [2.368, 17.106, 7.082], [3.357, 3.596, 7.564], [3.357, 8.598, 7.564], [3.357, 13.6, 7.564], [3.357, 18.602, 7.564], [3.769, 0.99, 7.54], [3.769, 5.992, 7.54], [3.769, 10.994, 7.54], [3.769, 15.996, 7.54], [1.941, 2.004, 8.924], [1.941, 7.006, 8.924], [1.941, 12.009, 8.924], [1.941, 17.011, 8.924], [0.547, 4.514, 9.027], [0.547, 9.516, 9.027], [0.547, 14.518, 9.027], [0.547, 19.52, 9.027], [3.844, 2.928, 10.357], [3.844, 7.931, 10.357], [3.844, 12.933, 10.357], [3.844, 17.935, 10.357], [3.358, 0.427, 10.357], [3.358, 5.43, 10.357], [3.358, 10.432, 10.357], [3.358, 15.434, 10.357], [2.401, 1.911, 10.707], [2.401, 6.913, 10.707], [2.401, 11.916, 10.707], [2.401, 16.918, 10.707], [0.0, 4.412, 10.707], [0.0, 9.414, 10.707], [0.0, 14.417, 10.707], [0.0, 19.419, 10.707], [1.445, 3.387, 11.065], [1.443, 8.39, 11.065], [1.445, 13.391, 11.065], [1.447, 18.394, 11.064], [0.961, 0.896, 11.065], [0.961, 5.9, 11.064], [0.961, 10.902, 11.066], [0.961, 15.903, 11.065], [4.341, 4.308, 12.465], [4.341, 9.312, 12.467], [4.347, 14.319, 12.467], [4.343, 19.315, 12.463], [2.926, 1.807, 12.42], [2.918, 6.836, 12.421], [2.935, 11.827, 12.401], [2.922, 16.798, 12.415], [1.427, 0.283, 13.869], [1.423, 5.314, 13.826], [1.422, 10.301, 13.81], [1.423, 15.27, 13.906], [0.996, 2.722, 13.856], [0.981, 7.744, 13.914], [0.939, 12.702, 13.834], [0.966, 17.696, 13.807], [4.813, 4.224, 14.232], [4.796, 9.25, 14.244], [4.78, 14.207, 14.25], [4.805, 19.2, 14.231], [2.44, 1.718, 14.126], [2.432, 6.741, 14.125], [2.406, 11.741, 14.075], [2.42, 16.722, 14.112], [3.367, 3.162, 14.553], [3.355, 8.19, 14.554], [3.288, 13.193, 14.517], [3.326, 18.172, 14.531], [3.794, 0.668, 14.562], [3.78, 5.692, 14.555], [3.758, 10.721, 14.541], [3.788, 15.695, 14.558], [0.578, 4.164, 15.835], [0.521, 9.28, 15.866], [0.452, 14.031, 15.882], [0.555, 19.028, 15.833], [2.927, 14.378, 17.987], [5.365, 12.942, 17.957], [2.924, 17.132, 17.956], [5.384, 15.814, 17.97], [2.928, 20.16, 17.972], [5.342, 18.664, 17.965], [2.928, 22.841, 17.968], [5.376, 21.512, 17.985], [2.925, 25.889, 17.96], [5.34, 24.353, 17.97], [2.928, 28.602, 17.983], [5.381, 27.194, 17.981], [2.922, 31.532, 17.951], [5.354, 30.056, 17.959], [3.735, 15.797, 19.965], [6.13, 14.362, 19.956], [3.726, 18.635, 19.946], [6.137, 17.219, 19.938], [3.731, 21.505, 19.972], [6.135, 20.073, 19.954], [3.725, 24.368, 19.948], [6.136, 22.936, 19.953], [3.732, 27.216, 19.97], [6.137, 25.786, 19.946], [3.731, 30.096, 19.949], [6.132, 28.652, 19.956], [3.735, 12.91, 19.955], [6.137, 31.508, 19.927], [2.948, 14.358, 22.02], [5.349, 12.929, 22.02], [2.948, 17.216, 22.02], [5.349, 15.787, 22.02], [2.948, 20.075, 22.02], [5.349, 18.646, 22.02], [2.948, 22.933, 22.02], [5.349, 21.504, 22.02], [2.948, 25.792, 22.02], [5.349, 24.362, 22.02], [2.948, 28.65, 22.02], [5.349, 27.221, 22.02], [2.948, 31.508, 22.02], [5.349, 30.079, 22.02], [3.748, 15.787, 24.147], [6.149, 14.358, 24.147], [3.748, 18.646, 24.147], [6.149, 17.216, 24.147], [3.748, 21.504, 24.147], [6.149, 20.075, 24.147], [3.748, 24.362, 24.147], [6.149, 22.933, 24.147], [3.748, 27.221, 24.147], [6.149, 25.792, 24.147], [3.748, 30.079, 24.147], [6.149, 28.65, 24.147], [3.748, 12.929, 24.147], [6.149, 31.508, 24.147]]}, "run_times": ["search of a film's placings with PET-MAD (152 atoms): 142 s on 16 vCPUs (AMD EPYC).", "r²SCAN+rVV10 relaxation of a slab, 5 runs (56 to 152 atoms): 79 to 830 s each on 16 vCPUs (AMD EPYC).", "r²SCAN+rVV10 levels of a slab (152 atoms): 173 s on 16 vCPUs (AMD EPYC)."]}